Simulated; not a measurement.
{"formula": "Ag3OF", "space_group": "P2_1/c", "property": "orbital make-up of the electronic states", "method": {"name": "r²SCAN, with Löwdin's projections of the states", "program": "our DFT code", "known_error": "In our tests on 61 crystals, our DFT code and VASP agreed within 0.05 eV on a centre and 1 point on a share nine times in ten, but another choice of orbitals often changes a share by 10 to 60% of itself, and typically moves a centre by 0.1 eV, or by 0.3 for an early metal's d and 0.7 for a metal's p."}, "notes": ["Our DFT code projects the states on free atoms' orbitals, made orthogonal by Löwdin's method, and our own script averages over energy, so counts and shares are approximate.", "A shell's centre is the mean energy of the middle 80% of its filled states, over all its element's atoms, and its marks are the means around their 10% and 90% points. Its count includes its share of the bonds, so a formally empty shell has one too.", "What a shell has below the lowest energy that is counted, as in the 2s bands of N, O and F, is left out, so its count can be short.", "Energies are from the valence-band top, and states are counted down to −12 eV. A shell may have gaps between its marks, so its centre is a mean and needn't be a level. Weight in a distant band can pull a mark far out, and the centre too.", "The shares of the highest filled and the lowest empty state are means over any states that are degenerate with them. Those within 0.3 eV can differ, since a flatter band nearby can outweigh that state.", "The rest of the states lies in shells that aren't named, such as most elements' outer s, or in no orbital, as between the atoms. Most metals' empty p shells aren't projected on, so their neighbours' counts and shares take in part of that weight.", "The remaining notes are on the crystal's structure and ground state.", "r²SCAN puts Cu's and Ag's filled d levels too high, so such a compound's gap is typically 0.8 to 1.5 eV too narrow, and can close."], "structure": {"cell": {"a": 5.654, "b": 5.615, "c": 10.203, "beta": 112.08}, "sites": [["Ag", "4e", 0.041, 0.0086, 0.2608], ["Ag", "4e", 0.2001, 0.1555, 0.0107], ["Ag", "4e", 0.3229, 0.6722, 0.1404], ["O", "4e", 0.2563, 0.2117, 0.7279], ["F", "4e", 0.3824, 0.7513, 0.9375]], "relaxed_in": "r²SCAN", "starting_structure": "a calculated one from the Alexandria database"}, "values": {"filled_shells": {"Ag 4d": {"electrons_per_atom": 9.8, "centre_eV": -3.06, "lower_mark_eV": -5.0, "upper_mark_eV": -1.5}, "O 2p": {"electrons_per_atom": 5.0, "centre_eV": -3.32, "lower_mark_eV": -5.8, "upper_mark_eV": -0.6}, "F 2p": {"electrons_per_atom": 5.7, "centre_eV": -3.84, "lower_mark_eV": -5.2, "upper_mark_eV": -1.5}}, "shares_within_0.3_eV_of_the_valence_band_top_percent": {"Ag 4d": 47, "O 2p": 37, "F 2p": 6, "the rest": 10}, "shares_within_0.3_eV_of_the_conduction_band_bottom_percent": {"Ag 4d": 36, "O 2p": 27, "F 2p": 3, "the rest": 33}, "shares_of_the_highest_filled_state_percent": {"Ag 4d": 48, "O 2p": 40, "F 2p": 3, "the rest": 8}, "shares_of_the_lowest_empty_state_percent": {"Ag 4d": 43, "O 2p": 26, "F 2p": 3, "the rest": 28}}, "ground_state": {"method": "r²SCAN", "program": "our DFT code", "energy_above_hull_meV_per_atom": 64, "magnetic_order": "none"}, "run_times": {"this_property": ["Our DFT code, r²SCAN single point with density of states (20 atoms, 90 k-points, 600-point k-mesh for the density of states): 39 s on 16 vCPUs (AMD EPYC)."]}}